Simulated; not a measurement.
{"formula": "MoO3", "space_group": "Pna2_1", "property": "doping limits", "method": {"name": "r²SCAN supercells of the charged native defects, at one k-point, corrected for their size, and set against HSE06's band edges", "program": "VASP 6.6.1, with our DFT code for the band edges and the permittivity, and pydefect 0.10.1 for the correction", "known_error": "Where two crystals' limits differed by 0.75 eV or more, the one with the lower value had reached the higher measured carrier density in 26 of 26 p-type pairs, mostly against three oxides, and 36 of 47 n-type ones, and in wide gaps the limits can be too hopeful by 0.7 eV or more."}, "notes": ["The limits are from vacancies of Mo and O; interstitial Mo and O; the antisites O on Mo and Mo on O. Net charges are in brackets, with any spin. With its electrons paired, each is taken at its usual charges, or, if it has none, at growing charges of both signs, up to one that is too great for it, and beyond 4 only as far as its ions' full charges lead. Unpaired electrons are tried where one of those states has a level for them. A listed state needn't be the defect's stable one anywhere in the gap, and at a high charge may include carriers that the host traps beside it. The supercell has 64 atoms, and its images lie 10.6 Å apart. There, at one mean-value k-point, away from Γ, VASP relaxed 53 defect structures with PBEsol, and then, with r²SCAN, each defect's best at each charge that it held. A relaxation stops, often at its first step in the second functional, once it is predicted to gain under 4 meV more in the first or 8 meV in the second, and that gain is counted. One that runs out of steps may have up to 50 meV left. The size correction (after Kumagai and Oba) uses a static permittivity of 10 to 125 by axis.", "A limit is the Fermi level at which the first of these native defects costs nothing, and says nothing of whether a dopant dissolves or is shallow.", "Aligned by the mean electrostatic potential, HSE06's valence-band top lies 0.65 eV below r²SCAN's, and its conduction-band bottom 0.24 eV above r²SCAN's, whose gap is 2.19 eV with the supercell's settings. HSE06 can make a gap this wide too narrow, and both limits too hopeful. In our tests the limits were up to 0.7 eV too hopeful in main-group oxides and nitrides, and the gaps fell shortest in salts, while those of titanates and a tantalate were about right. The chemical potentials are bounded by the crystal's competing phases, calculated in our DFT code with r²SCAN at 0 K, and by O₂ at 1000 K and 1 bar, with free energies from CODATA and the NIST-JANAF tables. Any lower form of its own formula is ignored.", "The remaining notes are on the crystal's structure and ground state.", "The gap in r²SCAN is typically 20 to 30% too narrow, by our tests."], "structure": {"cell": {"a": 5.587, "b": 5.423, "c": 7.164}, "sites": [["Mo", "4a", 0.0834, 0.006, 0], ["O", "4a", 0.0083, 0.9309, 0.2479], ["O", "4a", 0.1987, 0.2867, 0.4594], ["O", "4a", 0.2512, 0.7711, 0.5362]], "relaxed_in": "r²SCAN", "starting_structure": "a calculated one from the Alexandria database"}, "values": {"host_band_gap_eV": 3.08, "p_type_limit_above_valence_band_eV": null, "n_type_limit_below_conduction_band_eV": -0.51, "growth_for_these_limits": "the best for each doping"}, "ground_state": {"method": "r²SCAN", "program": "our DFT code", "energy_above_hull_meV_per_atom": 0, "magnetic_order": "none"}, "notes_on_the_results": {"notes": ["p-type limit: not settled, since the whole cell rearranged around Mo on O (6+) and Mo on O (7+), which might pin first. The structures that did settle put it at 1.94 eV or more, counted from the valence-band top into the gap. With the Fermi level at that value, the O vacancy (2+) costs nothing. This is with chemical potentials, counted from the elements at 0 K, of −4.98 eV for Mo and −1.10 eV for O, in equilibrium with O₂ gas at 1000 K and 1 bar.", "In that growth, with the Fermi level at the valence-band top, the formation energies, in the order in which the donors would pin it, are −3.87 eV for the O vacancy (2+), −11.58 eV for interstitial Mo (6+), −14.84 eV for Mo on O (8+), 1.61 eV for Mo on O (2+), 9.34 eV for O on Mo (2+) and 8.21 eV for O on Mo (+, spin 1/2). Where a defect costs more at a greater charge, by these energies it never takes that charge with the Fermi level in the gap. For a lower form of Mo on O (2+), Mo on O (4+) and Mo on O (3+) there is only a rough estimate from PBEsol, by which each would pin the Fermi level later. Around the O vacancy (2+), its nearest Mo (at first 1.73 Å away) moves about 0.65 Å outwards.", "n-type limit: −0.51 eV, counted from the conduction-band bottom into the gap, and so inside the band. Only with the Fermi level there would the Mo vacancy (6−) cost nothing. In a gap this wide, the error in that edge leaves it open whether n-type doping is hindered. This is in the growth that favours n-type doping most, with chemical potentials, counted from the elements at 0 K, of −4.60 eV for Mo and −1.23 eV for O, in equilibrium with solid Mo₉O₂₆ from the Materials Project.", "In that growth, with the Fermi level at the conduction-band bottom, the formation energies, in the order in which the acceptors would pin it, are 3.04 eV for the Mo vacancy (6−), 1.47 eV for interstitial O (2−), 4.53 eV for the Mo vacancy (5−, spin 1/2), 6.06 eV for O on Mo (4−), 6.15 eV for O on Mo (3−, spin 1/2), 2.99 eV for interstitial O (−, spin 1/2), 7.25 eV for O on Mo (2−) and 8.97 eV for O on Mo (−, spin 1/2). Around the Mo vacancy (6−), its 4 nearest O (at first 1.73 to 1.91 Å away) move by 0.1 to 0.5 Å outwards.", "O on Mo (4+) and O on Mo (3+) are left out, since each doesn't hold that charge here, and takes electrons from the valence band or from distant atoms. The Mo vacancy (7−), O on Mo (6−), O on Mo (5−), Mo on O (2−) and Mo on O (−) are left out, since each doesn't hold that charge here, and gives electrons to the conduction band or to distant atoms. Whether a defect holds a charge was tested only in PBEsol or r²SCAN, so a state that is left out might be held with the Fermi level between r²SCAN's band edge and HSE06's. The n-type limit lies beyond r²SCAN's own band edge, so such a state could pin the Fermi level sooner. A hole or an electron in a wide orbital that is made of a band's own states is taken to move with that band's edge from r²SCAN to HSE06. The formation energies above include that change, which is 1.30 eV for O on Mo (2+) and 0.48 eV for Mo on O (2+)."]}, "run_times": {"this_property": ["Our DFT code, r²SCAN single point (16 atoms, 48 k-points): 8 s on 4 vCPUs (AMD EPYC).", "Our DFT code, HSE06 single point with band energies (16 atoms, 54 k-points, bands at 3 k-points): 83 s on 16 vCPUs (AMD EPYC).", "Our DFT code, r²SCAN single point with band energies (16 atoms, 96 k-points, bands at 4 k-points): 16 s on 4 vCPUs (AMD EPYC).", "Our DFT code, r²SCAN DFPT Γ-point phonons, permittivity and Born charges with their ground state (16 atoms, 72 k-points, further k-points of its own for the field's response): 51 s on 16 vCPUs (AMD EPYC).", "Our DFT code, r²SCAN DFPT Γ-point phonons with their ground state (16 atoms, 280 k-points): 91 s on 16 vCPUs (AMD EPYC).", "pydefect, finite-size charge corrections, 67 runs: 2 to 4 s each on 4 vCPUs, summing to 3.3 min.", "Its runs, timed or not, include those on the perfect crystal, and any on an element, but not those behind its hull of competing phases."]}}